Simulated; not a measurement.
{"property": "adsorption energy", "adsorbate": "CF2", "adsorbate_name": "difluorocarbene", "adsorbate_formula": "CF2", "surface": "bare hexagonal La₂O₃(0001)", "series": ["Adsorption of CF2 on bare oxides, changing the oxide", "Adsorption of CF2 on hexagonal La₂O₃(0001), changing how the surface is ended"], "definition": "The energy of the slab with one adsorbate, less those of the relaxed clean slab and the free adsorbate, so that a negative one means binding. It has no zero-point, thermal or spin–orbit term.", "method": "Plane-wave PAW DFT in our DFT code, with a dipole correction and Gaussian smearing of 0.01 eV, extrapolated to none. r²SCAN+rVV10 relaxed the slabs at a cutoff of 570 eV with the Γ point. rev-vdW-DF2, RPBE-D3, HSE06-D3 and ωB97M-V are self-consistent single points on those structures, at 510 eV (570 for ωB97M-V). D3 is the dftd3 library's, with zero damping for RPBE and Becke–Johnson damping for HSE06. VASP 6.6.1 repeated the main single points at 600 eV, from two starts of the spins and with a free moment. The free adsorbate is in a box, at Γ. Our DFT code's cutoffs are the middle of a smooth edge, and its single points have its search for lower electronic states. The slab's runs have no spin, and that with the adsorbate was tested for a magnetic state.", "slab": "The slab was cut from the bulk crystal, with 2 layers of five planes, of which the lowest is held. Its back is bare and relaxed. Its cell has 54 O and 36 La, and one adsorbate on one side, which is 0.83 per nm².", "search": "The learned potential PET-MAD with D3 proposed poses from 80 starts and 24 further moves, and a second search proposed other sites for a product. DFT took a few steps in 13 trials, and went on to relax 7. The search was for the whole molecule, and didn't look for its reactions, whose products may lie much lower. Starts were put in contact, so a barrier may lie between the gas and a structure here.", "known_errors": "Against 25 measured energies of small molecules on bare MgO, TiO₂ and ZnO, r²SCAN+rVV10 passed our check. It missed them by 0.12 eV on average (20% of their mean), always binding too strongly, and changes between like cases by 0.08 eV (23%). The other methods' errors in the energies were 9% in rev-vdW-DF2, 17% in RPBE-D3, 24% in HSE06-D3 and 19% in ωB97M-V. None of those adsorbates had F, so this case counts as unchecked. In 76 adsorptions of molecules on silicon and, less often, its oxide and nitride, mostly weak ones, the mean differences from our values corrected to CCSD(T) were 8% (0.05 eV) for r²SCAN+rVV10, 10% for rev-vdW-DF2, 12% for ωB97M-V, 15% for RPBE-D3 and 17% for HSE06-D3. In 70 random cases, two searches that were at least as thorough as this one differed by over 0.05 eV in five (by up to 1.2 eV, or about 50%), and in a sixth only one of them found a minimum with the molecule whole. So a lower structure is missed in a few per cent or more. In 25 cases, 1.3 to 2 times the area moved the energy by 0.02 eV on average (1%), and 0.19 at most. In 27 cases on nine crystalline faces, a slab half as thick again moved it by 0.01 eV on average (1%) and 0.08 at most, but on rutile TiO₂(110) the thickness moved it by up to 0.3 eV (12%).", "adsorption_energy_eV": {"r²SCAN+rVV10": -1.99, "rev-vdW-DF2": -1.74, "RPBE-D3": -1.36, "HSE06-D3": -2.02, "ωB97M-V": -1.82, "r²SCAN+rVV10 in VASP": -2.01}, "agreement": "The 5 functionals agree on the sign. They span 0.66 eV, or 33% of r²SCAN+rVV10's value.", "lower_product_from_another_start": {"about": "So in r²SCAN+rVV10 the whole adsorbate is at best metastable. The barrier to this wasn't calculated and may be high, and other products may lie lower.", "binding": "It is split into CO (with O from the slab, bonded to the surface's La) and 2 × F (bonded to the surface's La). Within the adsorbate 2 C–F bonds opened. Within the slab 3 La–O bonds opened and 1 La–O bond formed.", "energy_from_the_same_zero_eV": {"r²SCAN+rVV10": -4.55, "rev-vdW-DF2": -4.26, "RPBE-D3": -4.1, "HSE06-D3": -4.45, "ωB97M-V": -4.65}}, "in_r²SCAN+rVV10": {"geometry": {"about": "A bond here is a distance within 0.4 Å of the sum of two covalent radii, or 0.3 Å with H.", "binding": "Its C is bonded to 1 La and 1 O of the surface; 2 of its F are each bonded to 1 La of the surface.", "bonds_to_the_surface": {"adsorbate C (which had bonds to 2 F) to surface La (which had bonds to 6 O)": {"ang": [2.63], "bond_index_ICOBI": [0.45]}, "adsorbate C (which had bonds to 2 F) to surface O (which had bonds to 3 La)": {"ang": [1.36], "bond_index_ICOBI": [1.07]}, "adsorbate F (which had bonds to 1 C) to surface La (which had bonds to 6 O)": {"ang": [2.69, 2.69], "bond_index_ICOBI": [0.18, 0.18]}}, "height_of_its_lowest_C_over_the_outermost_O_ang": 1.16, "its_most_changed_bonds_free_and_adsorbed_ang": {"C–F": [[1.305, 1.465], [1.305, 1.464]]}, "angles_free_and_adsorbed_deg": {"at its bonded C": [[104.5], [99.7]]}, "largest_move_in_the_slab_but_for_H_ang": {"La": 0.18}, "shortest_distance_to_its_periodic_images_ang": 9.55}, "parts_of_the_energy_eV": {"straining_the_slab": 0.49, "straining_the_adsorbate": 0.81, "joining_the_two_in_those_shapes": -3.29}, "rVV10's_term_within_the_whole_eV": -0.2, "bader_charges_e": {"net_on_the_adsorbate's_atoms": -0.2, "at_its_closest_bonds_before_and_after": {"adsorbate C (which had bonds to 2 F)": [1.37, 1.16], "surface O (which had bonds to 3 La)": [-1.38, -1.34], "adsorbate F (which had bonds to 1 C)": [-0.69, -0.68], "surface La (which had bonds to 6 O)": [2.09, 2.06]}}, "dipole_of_the_free_adsorbate_debye": 0.68, "shift_of_the_vacuum_level_on_adsorption_eV": 0.74, "vibrations": {"about": "Harmonic and unscaled. The slab is fixed but for atoms bonded to the adsorbate (unless 6.5 or more times as heavy as their partner), so some modes are partly the slab's. The zero-point change is with all of it fixed. The adsorbed list has only modes with over 12% of their kinetic energy on the adsorbate. Modes against the surface are rough, and those under 100 cm⁻¹ aren't listed.", "free_per_cm": [1214, 1086, 669], "adsorbed_per_cm": [1057, 857, 709, 654, 548, 435, 303, 252, 174, 122, 105], "change_of_zero_point_energy_on_adsorption_eV": 0.06}, "other_relaxed_structures": [{"binding": "Its C is bonded to 1 La and 1 O of the surface; 1 of its F is bonded to 1 La of the surface.", "closest_bonds": ["adsorbate C (which had bonds to 2 F) to surface La (which had bonds to 6 O), 2.57 Å", "adsorbate F (which had bonds to 1 C) to surface La (which had bonds to 6 O), 2.53 Å"], "energy_from_the_same_zero_eV": -1.93}], "structure": {"about": "In Å, from the slab's nearest atom, with z along the outward normal.", "cell_ang": [[11.786, 0.0, 0.0], [-5.893, 10.207, 0.0], [0.0, 0.0, 27.0]], "adsorbate": ["C 0.40 -0.23 1.28", "F -0.79 -0.83 1.90", "F 0.33 1.10 1.89"], "nearest_atoms_of_the_slab": ["O 0.00 0.00 0.00", "La 2.12 -1.22 -0.44", "La 0.05 2.42 -0.43", "La -2.07 -1.25 -0.43", "O 2.03 3.43 0.14", "O -1.95 -3.47 0.14", "O -1.94 3.41 0.15", "O -3.92 -0.03 0.15", "O 4.01 -0.02 0.11", "O 2.02 -3.46 0.11", "O 2.03 1.15 -1.96", "O 0.01 -2.34 -1.97"]}}, "orbital_levels_from_the_vacuum_eV": {"about": "A thin slab's edges differ from a thick crystal's, and may be those of either face. An empty level within 1.2 eV of the vacuum is left out.", "r²SCAN+rVV10": {"clean_slab_over_the_whole_zone": {"highest_filled": -5.74, "lowest_empty": -1.34}, "free_adsorbate": {"highest_filled": -7.59, "lowest_empty": -3.33}, "clean_slab_on_the_mesh": {"highest_filled": -5.81, "lowest_empty": -1.34}, "with_the_adsorbate_on_the_mesh": {"highest_filled": -5.49, "lowest_empty": -2.09, "shares_of_those_on_the_adsorbate": [0.7, 0.0]}}, "HSE06": {"clean_slab_over_the_whole_zone": {"highest_filled": -6.36}, "free_adsorbate": {"highest_filled": -8.5, "lowest_empty": -2.8}, "clean_slab_on_the_mesh": {"highest_filled": -6.44}, "with_the_adsorbate_on_the_mesh": {"highest_filled": -6.13, "lowest_empty": -1.78, "shares_of_those_on_the_adsorbate": [0.7, 0.0]}}}, "runs_below": "They are those on the slab with its adsorbate, and any that ran out of memory. The references' had like inputs, and are left out with their warnings. The first steps were stopped after six on purpose, which our DFT code can call a failure.", "run_times": ["search for poses with the learned potential PET-MAD-S 1.6.0 and D3 (93 atoms): 429 s on 16 vCPUs (Intel Xeon).", "r²SCAN+rVV10 first steps from several poses in our DFT code, 4 runs (93 atoms): 127 to 253 s each on 8 vCPUs (AMD EPYC).", "r²SCAN+rVV10 relaxation in our DFT code, 6 runs (93 atoms): 32 to 420 s each on 8 vCPUs (AMD EPYC).", "relaxations with a learned potential, and not DFT (93 atoms): 28 s on one shared H100.", "r²SCAN+rVV10 forces at displaced structures, for vibrations, in our DFT code (93 atoms): 528 s on 8 vCPUs (AMD EPYC).", "r²SCAN+rVV10 single point in our DFT code, 3 runs (93 atoms): 180 to 234 s each on 8 vCPUs (AMD EPYC, Intel Xeon).", "rev-vdW-DF2 and RPBE single points in our DFT code, 2 runs (93 atoms): 41 to 56 s each on 8 vCPUs (AMD EPYC).", "HSE06 single point in our DFT code, 2 runs (93 atoms): 12 s each on one H200.", "ωB97M-V single point in our DFT code, 2 runs (93 atoms): 20 to 21 s each on one H200."]}